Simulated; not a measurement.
{"about": "The threshold displacement energy is the least kinetic energy that one atom of a crystal has to be given for a defect to be left behind. It decides which ions and electrons damage the crystal in plasma etching, ion implantation and electron microscopy, and it depends strongly on the direction of the kick.", "case": "F, bonded to 2 Al, in AlF3 (α-AlF₃ structure), kicked in one direction (about 3° off [1 1 −2 0], 39° from pointing at a bonded neighbour)", "series": ["Displacing F, bonded to 2 Al, in AlF3 (α-AlF₃ structure), as the kick's direction (indexed in hexagonal axes) changes", "Displacing an atom X, bonded to 2 A, in crystals AX3 of the α-AlF₃ structure, with the kick's direction fixed (about 3° off [1 1 −2 0], 39° from pointing at a bonded neighbour), as the crystal changes"], "method": "Born–Oppenheimer molecular dynamics in r²SCAN, in VASP (plane waves to 450 eV, the PAW files Al_GW, F_GW_new, the Γ point alone, no spin, and Gaussian smearing of 0.1 eV), in a cell of 176 atoms at the lattice constants of r²SCAN. One atom of the relaxed crystal is given the kick, and our own velocity Verlet integrator moves the atoms on VASP's forces. Friction on the half of the atoms that lie farthest from the kick stands in for the rest of the crystal. A trajectory ends once every atom is back on a site of its own element, though not necessarily its first one, or once the damage has stopped changing. What is left is then relaxed, and counts as damage if an atom is still out of place and the cell lies over 0.5 eV above the perfect one. The kick is raised in strides of 20%, or more while no atom gets far, and the first stride that leaves damage is halved. Where an atom first went over 1.8 bonds and came back, at under two thirds of the threshold, the kicks 9.5% on either side are tried too.", "limits": "The nuclei are classical and start at rest, with no thermal or zero-point motion, which would blur the threshold. The electrons stay in their lowest state without spin, so excited states and doping play no part. The cell as a whole is neutral, though a vacancy and an interstitial in it can take opposite charges. Damage counts as lasting if it's still there at the end, however small the barrier to its healing, so much of it may not survive at room temperature. A stronger kick doesn't always leave more damage, and a narrow window of damage can be missed between the kicks that were tried, or below them.", "tests_of_the_method": "The cell's size, the friction and the rules for ending a trajectory were tested without DFT, on 180 thresholds in eight classical models of Si, diamond, SiC, GaN, CdTe, quartz and MgO, against longer runs in cells of about 4,000 atoms with no friction, and with the damage relaxed in both. Of the thresholds for any damage, 60% were the same and 86% within 20%, but 8% differed by over a factor of 1.5, and those for a vacancy and an interstitial did about as well. In the same models a search in steps of 9.5% found a lower window of damage in a tenth of the cases, a median 30% lower. The PAW files' errors at short range are from two free atoms' energy in r²SCAN, in VASP at 400 eV, less that with all electrons, in PySCF. Of 24 relaxed vacancy–interstitial pairs that were drawn at random (in Al2O3, AlN, GaAs, Ge, MgO, Si3N4, SiC, SiGe, SiO2), and run for 0.5 ps at about 250 K, 24 lasted. ", "lab_check": "In crystals of this sort these thresholds haven't been checked against measurements. In oxides, the same method's least thresholds for O came out 60% and 72% under two measured ones.", "crystal_in_r²SCAN": {"name": "AlF3 (α-AlF₃ structure)", "axes_in_which_directions_are_indexed_Å": {"a": [4.844, 0.0, 0.0], "b": [-2.422, 4.195, 0.0], "c": [0.0, 0.0, 12.475]}, "volume_per_atom_Å³": 10.56, "masses_Da": {"Al": 26.98, "F": 19.0}, "shortest_distance_between_the_supercell's_images_Å": 12.9, "the_struck_atom's_bonds_Å": {"Al": [1.8, 1.8]}, "the_struck_atom's_Bader_charge": -0.86, "mean_Bader_charges": {"Al": 2.58, "F": -0.86}}, "direction": {"name": "about 3° off [1 1 −2 0], 39° from pointing at a bonded neighbour", "unit_vector": [0.472, 0.88, -0.042], "atoms_near_its_line": [{"element": "Al", "ahead_Å": 1.4, "aside_Å": 1.13}, {"element": "F", "ahead_Å": 1.93, "aside_Å": 1.65}, {"element": "F", "ahead_Å": 2.39, "aside_Å": 0.86}, {"element": "Al", "ahead_Å": 3.86, "aside_Å": 1.49}, {"element": "F", "ahead_Å": 4.84, "aside_Å": 0.25}]}, "threshold_displacement_energy_in_r²SCAN": {"for_any_lasting_damage": {"eV": 21.6, "between_eV": [20.6, 22.6]}, "for_a_vacancy_and_an_interstitial": {"eV": 21.6, "between_eV": [20.6, 22.6]}, "about": "Each is the middle of the two kicks that it lies between. The second needs an empty site: one that is left over when as many sites as possible are each given an atom of their own, within 0.8 of their shortest bond, or 0.65 for an atom of another element that has a nearer site. In this open network, an atom with up to four neighbours also fills its first site while it keeps half of them, and has no bond to its own element. And a left-over site with up to four neighbours counts as empty only if the changes in all the atoms' coordination numbers, taken without sign and with 2 more for each bond between anions, add up to more than its own number of neighbours. Otherwise the network is taken to have only switched bonds. The second is usually sought up to three times the first, or 153 eV. The first also counts switched bonds and swapped atoms, if they cost over 0.5 eV. Either counts damage among any of the crystal's elements, and not only the struck one."}, "kicks_tried_in_r²SCAN": [{"kick_eV": 11.9, "outcome": "no damage: the crystal healed", "farthest_move_of_the_struck_atom_Å": 1.66, "most_kinetic_energy_of_another_atom_eV": 2.1, "fs": 90, "steps": 41, "drift_in_energy_as_percent_of_the_kick": 1.6}, {"kick_eV": 14.3, "outcome": "no damage: the crystal healed", "farthest_move_of_the_struck_atom_Å": 1.99, "most_kinetic_energy_of_another_atom_eV": 2.8, "fs": 120, "steps": 57, "drift_in_energy_as_percent_of_the_kick": 1.5}, {"kick_eV": 17.2, "outcome": "no damage: the crystal healed", "farthest_move_of_the_struck_atom_Å": 2.41, "most_kinetic_energy_of_another_atom_eV": 3.7, "fs": 151, "steps": 72, "drift_in_energy_as_percent_of_the_kick": 1.2}, {"kick_eV": 20.6, "outcome": "no damage: the crystal healed", "farthest_move_of_the_struck_atom_Å": 2.85, "most_kinetic_energy_of_another_atom_eV": 4.8, "fs": 291, "steps": 108, "drift_in_energy_as_percent_of_the_kick": -0.4}, {"kick_eV": 22.6, "outcome": "damage (empty sites: 1 F; atoms between sites or sharing one: 1 F)", "farthest_move_of_the_struck_atom_Å": 3.67, "most_kinetic_energy_of_another_atom_eV": 5.5, "stored_energy_eV": 5.53, "fs": 321, "steps": 111, "drift_in_energy_as_percent_of_the_kick": -0.3}, {"kick_eV": 24.8, "outcome": "damage (empty sites: 1 F; atoms between sites or sharing one: 1 F)", "farthest_move_of_the_struck_atom_Å": 3.64, "most_kinetic_energy_of_another_atom_eV": 6.2, "stored_energy_eV": 5.54, "fs": 316, "steps": 114, "drift_in_energy_as_percent_of_the_kick": -0.1}], "course_of_the_weakest_damaging_kick_in_r²SCAN": {"kick_eV": 22.6, "columns": ["fs", "the struck atom's distance from its site, Å", "its kinetic energy, eV", "the cell's potential energy, eV"], "rows": [[2.97, 0.44, 20.75, 1.82], [4.46, 0.65, 18.14, 4.28], [6.0, 0.85, 15.03, 6.83], [9.4, 1.21, 10.28, 8.81], [13.51, 1.53, 7.03, 8.83], [19.87, 1.89, 5.43, 9.45], [30.58, 2.4, 2.62, 12.5], [45.57, 2.79, 0.98, 15.52], [69.64, 3.02, 0.0, 15.5], [101.99, 3.07, 0.11, 13.18], [153.45, 3.38, 0.02, 13.23], [226.74, 3.67, 0.06, 11.5]], "highest_potential_energy": {"eV": 17.91, "as_percent_of_the_kick": 79, "fs": 54.6, "the_struck_atom's_distance_from_its_site_Å": 2.94}, "most_kinetic_energy_of_another_atom": {"element": "F", "eV": 5.47, "fs": 17.2}, "closest_approaches_Å": {"Al–Al": 3.06, "Al–F": 1.33, "F–F": 1.53}, "error_of_the_PAW_files_for_two_free_atoms_that_close_as_percent_of_the_kick": {"Al–F": 0.2, "F–F": 0.5}}, "what_it_leaves_in_r²SCAN": {"kick_eV": 22.6, "the_struck_atom_ends": "between sites, 3.5 Å from its start", "empty_sites": [{"element": "F", "from_the_struck_atom's_site_Å": 0.0}], "atoms_out_of_place": 1, "those_atoms": [{"atom": "the struck F (number 2)", "moved_Å": 3.49, "nearest_site": "F", "from_that_site_Å": 1.65, "from_the_nearest_empty_site_or_its_periodic_image_Å": 3.49, "neighbours_Å": [["Al", 1.78]]}], "atoms_that_took_a_like_atom's_site": 0, "stored_energy_eV": 5.53, "stored_as_percent_of_the_kick": 24}, "energies_by_method": {"about": "Single points in VASP, without spin, on the r²SCAN structures from the kick of 22.6 eV, each less the perfect cell's energy in the same method. They show how far the methods agree on the energies behind the threshold, and aren't thresholds themselves.", "potential_energy_of_its_highest_frame": {"r²SCAN": {"eV": 17.91}, "PBEsol": {"eV": 17.07, "percent_over_r²SCAN": -4.7}, "RPBE": {"eV": 17.85, "percent_over_r²SCAN": -0.3}, "HSE06": {"eV": 18.13, "percent_over_r²SCAN": 1.2}, "with_other_settings": {"r²SCAN on four k-points": {"eV": 17.91, "percent_over_r²SCAN": 0.0}, "r²SCAN at 900 eV, with the PAW files Al_GW, F_h_GW": {"eV": 17.9, "percent_over_r²SCAN": 0.0}}, "the_methods_agree_on_its_sign": true}, "energy_stored_in_the_relaxed_damage": {"r²SCAN": {"eV": 5.53}, "PBEsol": {"eV": 5.31, "percent_over_r²SCAN": -4.1}, "RPBE": {"eV": 5.57, "percent_over_r²SCAN": 0.7}, "HSE06": {"eV": 5.58, "percent_over_r²SCAN": 0.8}, "with_other_settings": {"r²SCAN on four k-points": {"eV": 5.54, "percent_over_r²SCAN": 0.0}, "r²SCAN at 900 eV, with the PAW files Al_GW, F_h_GW": {"eV": 5.56, "percent_over_r²SCAN": 0.4}}, "the_methods_agree_on_its_sign": true}, "spin": "In r²SCAN, a start from parallel moments on the atoms around the damage finds no lower state with spin."}, "projectiles_from_r²SCAN's_threshold_for_any_damage": {"about": "The least energy with which each could hand a free atom of this element 21.6 eV, in one head-on collision. These aren't a real ion's thresholds: it loses energy on its way in and pushes on several atoms at once, but in a compound can hand on more by way of another element's atom.", "ions_eV": {"H": 113.0, "He": 37.6, "B": 23.4, "F": 21.6, "Ar": 24.7, "As": 33.5, "Xe": 48.9}, "electron_keV": 161.0}, "structures": {"about": "Lengths are in Å, positions are Cartesian, and atoms are counted from 0.", "primitive_cell": {"symbols": ["Al", "Al", "F", "F", "F", "F", "F", "F"], "cell": [[2.422, 1.3984, 4.1584], [-2.422, 1.3984, 4.1584], [0.0, -2.7967, 4.1584]], "positions": [[0.0, 0.0, 6.2376], [0.0, 0.0, 0.0], [-0.4481, -1.3984, 5.198], [1.435, 0.3111, 5.198], [-0.987, 1.0872, 5.198], [0.4481, 1.3984, 7.2772], [-1.435, -0.3111, 7.2772], [0.987, -1.0872, 7.2772]]}, "struck_atom_of_the_primitive_cell": 2, "supercell_in_primitive_vectors": [[0, 3, -2], [-2, 0, 3], [2, 1, 0]], "struck_atom_of_the_supercell": {"number": 2, "starts_at": [-5.292, -4.195, 9.356]}, "supercell_after_the_kick_of_22.6_eV": {"symbols": ["Al", "Al", "F", "F", "F", "F", "F", "F", "Al", "Al", "F", "F", "F", "F", "F", "F", "Al", "Al", "F", "F", "F", "F", "F", "F", "Al", "Al", "F", "F", "F", "F", "F", "F", "Al", "Al", "F", "F", "F", "F", "F", "F", "Al", "Al", "F", "F", "F", "F", "F", "F", "Al", "Al", "F", "F", "F", "F", "F", "F", "Al", "Al", "F", "F", "F", "F", "F", "F", "Al", "Al", "F", "F", "F", "F", "F", "F", "Al", "Al", "F", "F", "F", "F", "F", "F", "Al", "Al", "F", "F", "F", "F", "F", "F", "Al", "Al", "F", "F", "F", "F", "F", "F", "Al", "Al", "F", "F", "F", "F", "F", "F", "Al", "Al", "F", "F", "F", "F", "F", "F", "Al", "Al", "F", "F", "F", "F", "F", "F", "Al", "Al", "F", "F", "F", "F", "F", "F", "Al", "Al", "F", "F", "F", "F", "F", "F", "Al", "Al", "F", "F", "F", "F", "F", "F", "Al", "Al", "F", "F", "F", "F", "F", "F", "Al", "Al", "F", "F", "F", "F", "F", "F", "Al", "Al", "F", "F", "F", "F", "F", "F", "Al", "Al", "F", "F", "F", "F", "F", "F"], "cell": [[-7.2661, 9.7886, 4.1584], [-4.8441, -11.1869, 4.1584], [2.422, 4.1951, 12.4751]], "positions": [[-4.76, -2.58, 10.52], [-4.8, -2.8, 4.43], [-4.68, -2.83, 6.21], [-3.48, -2.52, 9.31], [-5.82, -1.87, 9.31], [-4.32, -1.26, 11.49], [-6.22, -3.15, 11.34], [-3.88, -3.85, 11.36], [-4.85, -5.61, 14.55], [-4.74, -5.82, 8.14], [-5.31, -6.99, 13.49], [-3.43, -5.26, 13.48], [-5.81, -4.49, 13.5], [-4.4, -4.23, 15.59], [-6.27, -5.91, 15.59], [-3.85, -6.72, 15.53], [-7.25, -1.39, 14.56], [-7.28, -1.42, 8.27], [-7.66, -2.77, 13.46], [-5.8, -1.06, 13.53], [-8.24, -0.3, 13.51], [-6.82, 0.01, 15.59], [-8.7, -1.72, 15.57], [-6.29, -2.5, 15.59], [-9.69, 2.79, 14.56], [-9.68, 2.77, 8.31], [-10.15, 1.41, 13.48], [-8.28, 3.13, 13.51], [-10.75, 3.89, 13.55], [-9.28, 4.22, 15.58], [-11.11, 2.47, 15.6], [-8.71, 1.71, 15.57], [-9.7, -0.02, 18.71], [-9.68, -0.02, 12.46], [-10.15, -1.41, 17.66], [-8.3, 0.3, 17.64], [-10.7, 1.08, 17.69], [-9.22, 1.36, 19.73], [-11.13, -0.32, 19.75], [-8.71, -1.11, 19.74], [0.02, 0.0, 6.24], [-0.01, -0.06, -0.03], [-0.43, -1.41, 5.21], [1.46, 0.31, 5.21], [-0.95, 1.09, 5.19], [0.46, 1.4, 7.27], [-1.4, -0.29, 7.29], [1.0, -1.1, 7.27], [-2.42, 1.41, 10.42], [-2.4, 1.39, 4.15], [-2.87, -0.03, 9.43], [-1.0, 1.71, 9.35], [-3.4, 2.48, 9.36], [-1.95, 2.81, 11.44], [-3.86, 1.17, 11.49], [-1.45, 0.32, 11.47], [-2.43, -1.36, 14.61], [-2.44, -1.37, 8.28], [-2.88, -2.76, 13.49], [-0.99, -1.09, 13.54], [-3.4, -0.26, 13.56], [-2.03, 0.0, 15.64], [-3.89, -1.77, 15.58], [-1.44, -2.49, 15.61], [-2.41, -4.32, 18.62], [-2.43, -4.17, 12.48], [-2.93, -5.66, 17.62], [-0.98, -3.99, 17.6], [-3.4, -3.15, 17.67], [-1.88, -2.97, 19.68], [-3.83, -4.53, 19.72], [-1.43, -5.38, 19.7], [-4.81, 5.6, 10.41], [-4.86, 5.57, 4.16], [-5.27, 4.21, 9.37], [-3.37, 5.91, 9.37], [-5.75, 6.71, 9.36], [-4.36, 6.99, 11.45], [-6.23, 5.29, 11.47], [-3.83, 4.5, 11.43], [-4.8, 2.82, 14.64], [-4.85, 2.82, 8.33], [-5.32, 1.44, 13.6], [-3.41, 3.12, 13.53], [-5.83, 3.88, 13.55], [-4.41, 4.28, 15.59], [-6.28, 2.51, 15.65], [-3.82, 1.77, 15.65], [-4.87, -0.04, 18.67], [-4.83, 0.11, 12.57], [-5.36, -1.52, 17.76], [-3.67, 0.12, 17.42], [-5.93, 1.06, 17.71], [-4.52, 1.36, 19.73], [-6.27, -0.37, 19.77], [-3.75, -1.02, 19.78], [-4.85, -2.78, 22.87], [-4.86, -2.83, 16.64], [-5.22, -4.14, 21.79], [-3.4, -2.33, 21.82], [-5.84, -1.7, 21.85], [-4.37, -1.39, 23.9], [-6.27, -3.09, 23.91], [-3.83, -3.87, 23.87], [-7.27, 7.0, 14.55], [-7.22, 6.98, 8.34], [-7.7, 5.59, 13.53], [-5.83, 7.31, 13.52], [-8.29, 8.04, 13.49], [-6.85, 8.41, 15.59], [-8.73, 6.69, 15.57], [-6.31, 5.94, 15.62], [-7.28, 4.2, 18.7], [-7.23, 4.2, 12.49], [-7.75, 2.8, 17.67], [-5.84, 4.52, 17.67], [-8.27, 5.29, 17.66], [-6.82, 5.61, 19.71], [-8.72, 3.87, 19.74], [-6.31, 3.14, 19.76], [-7.27, 1.39, 22.86], [-7.29, 1.4, 16.63], [-7.72, -0.01, 21.83], [-5.84, 1.7, 21.82], [-8.27, 2.47, 21.82], [-6.78, 2.78, 23.9], [-8.66, 1.1, 23.94], [-6.24, 0.3, 23.89], [-0.01, 2.77, 14.6], [0.0, 2.79, 8.32], [-0.46, 1.39, 13.54], [1.41, 3.08, 13.49], [-0.99, 3.88, 13.54], [0.47, 4.19, 15.6], [-1.4, 2.46, 15.65], [1.08, 1.71, 15.57], [0.06, 0.0, 18.66], [-0.01, 0.01, 12.5], [-0.41, -1.51, 17.77], [1.63, 0.24, 17.75], [-0.58, 0.89, 17.3], [0.38, 1.44, 19.69], [-1.3, -0.46, 19.84], [1.05, -1.05, 19.77], [-2.43, 6.98, 14.56], [-2.41, 6.99, 8.31], [-2.88, 5.59, 13.53], [-0.99, 7.24, 13.51], [-3.39, 8.09, 13.51], [-1.97, 8.37, 15.61], [-3.88, 6.73, 15.59], [-1.43, 5.9, 15.61], [-2.45, 4.26, 18.68], [-2.41, 4.19, 12.5], [-2.94, 3.13, 17.43], [-0.95, 4.59, 17.72], [-3.44, 5.45, 17.73], [-2.01, 5.66, 19.74], [-3.86, 3.86, 19.74], [-1.41, 3.31, 19.81], [-4.86, 8.41, 18.73], [-4.83, 8.39, 12.47], [-5.35, 7.03, 17.69], [-3.42, 8.68, 17.68], [-5.83, 9.5, 17.68], [-4.35, 9.8, 19.74], [-6.29, 8.11, 19.79], [-3.88, 7.33, 19.79], [-4.82, 5.59, 22.88], [-4.86, 5.64, 16.66], [-5.21, 4.14, 21.86], [-3.38, 5.91, 21.86], [-5.81, 6.61, 21.8], [-4.4, 6.99, 23.92], [-6.28, 5.26, 23.89], [-3.83, 4.52, 23.95]]}}, "run_times": ["r²SCAN relaxation of the crystal's own cell in VASP (8 atoms): 369 s on 16 vCPUs (Intel Xeon).", "r²SCAN relaxation in VASP (176 atoms): 437 s on 32 vCPUs (Intel Xeon).", "a leg of a r²SCAN trajectory in VASP, 12 runs (176 atoms): 468 to 3,706 s each on 32 vCPUs (AMD EPYC, Intel Xeon).", "r²SCAN relaxation after a trajectory, in VASP, 2 runs (176 atoms): 897 to 949 s each on 32 vCPUs (AMD EPYC).", "single points in VASP (r²SCAN, PBEsol, RPBE), 3 runs (176 atoms): 169 to 320 s each on 32 vCPUs (AMD EPYC, Intel Xeon).", "single point in VASP (r²SCAN), 7 runs (176 atoms): 215 to 662 s each on 32 vCPUs (AMD EPYC, Intel Xeon).", "single points in VASP (r²SCAN, HSE06), 3 runs (176 atoms): 1,073 to 1,565 s each on 32 vCPUs (AMD EPYC, Intel Xeon).", "r²SCAN single point in VASP, with Bader's charges by critic2 (176 atoms): 209 s on 32 vCPUs (AMD EPYC)."]}